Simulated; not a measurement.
{"formula": "NaCuMgSe2", "space_group": "P2/c", "property": "spin–orbit splittings at the band edges", "method": {"name": "r²SCAN with spin–orbit coupling", "program": "dft", "known_error": "In our tests on 11 semiconductors with no atom heavier than tellurium, r²SCAN's split-off energies were typically 5% under the measured ones (in Carrier and Wei, arXiv:cond-mat/0403409), while its gaps are usually too narrow, and its spin splittings have had only one test against measurement (Sakano et al., arXiv:1205.3005)."}, "notes": ["The bands, and so the gap, were made self-consistent with spin–orbit coupling, with no atom moved.", "The crystal has an inversion, which with time reversal keeps every level twofold, so no band's spins are split.", "Coordinates of k are in the reciprocal axes of the conventional cell.", "The remaining notes are on the crystal's structure and ground state.", "r²SCAN puts Cu's and Ag's filled d levels too high, so such a compound's gap is typically 0.6 to 1.1 eV too narrow, and can close."], "values": {"r²SCAN_gap_without_the_coupling_eV": 2.46, "r²SCAN_gap_with_the_coupling_eV": 2.44, "valence_top_at": "zone-boundary point k = (0.5, 0, 0)", "conduction_bottom_at": "near k = (0, 0.06, 0)", "valence_spin_splitting_meV": 0, "valence_spin_splitting_coefficient_α_eV_Å": 0, "conduction_spin_splitting_meV": 0, "conduction_spin_splitting_coefficient_α_eV_Å": 0}, "structure": {"cell": {"a": 6.791, "b": 5.109, "c": 6.922, "beta": 101.15}, "sites": [["Na", "2e", 0, 0.3238, 0.25], ["Cu", "2b", 0.5, 0.5, 0], ["Mg", "2f", 0.5, 0.9954, 0.25], ["Se", "4g", 0.2489, 0.2072, 0.9545]], "relaxed_in": "r²SCAN", "starting_structure": "a calculated one from the Alexandria database"}, "ground_state": {"method": "r²SCAN", "program": "dft", "energy_above_hull_meV_per_atom": 76, "magnetic_order": "none"}, "notes_on_the_results": {"notes": ["Without the coupling, neither edge is a threefold level that lies clear of the other bands, so no split-off energy is given."]}, "run_times": {"this_property": ["r²SCAN+SOC single point with band energies (10 atoms, 48 k-points, with a search for the band edges over many further k-points): 19 s on 16 vCPUs (Intel Xeon)."]}}